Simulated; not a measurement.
{"material": "A free film of wurtzite (P6₃mc) GaN with (0001) faces, 6 layers of cations thick, in a 2×2 cell, at its crystal's own lattice, with 1 × (Cl⁻ added on the polarisation's positive face and H⁺ added on its negative one) in the cell", "series": ["A free film of a compound in the phase wurtzite (P6₃mc) with (0001) faces, 6 layers of cations thick, in a 2×2 cell, at its crystal's own lattice, with 1 × (Cl⁻ added on the polarisation's positive face and H⁺ added on its negative one) in the cell. What changes is the compound.", "A free film of wurtzite (P6₃mc) GaN with (0001) faces, 6 layers of cations thick, in a 2×2 cell, at its crystal's own lattice. What changes is what cancels the polarisation's bound charge.", "A free film of wurtzite (P6₃mc) GaN with (0001) faces, 6 layers of cations thick, in a 2×2 cell, at its crystal's own lattice, with n × (Cl⁻ added on the polarisation's positive face and H⁺ added on its negative one) in the cell. What changes is the number n."], "method": "Plane-wave PAW DFT in VASP 6.6.1, with static nuclei and a 600 eV cutoff, on a neutral periodic film of Ga24N24ClH with 14 Å of vacuum and a dipole correction. It was cut from the crystal's r²SCAN+rVV10 structure (indexed on a cell of 3.185, 3.185 and 5.188 Å at 90.0°, 90.0° and 120.0°), with a face of 6.369 × 6.369 Å at 60.0°. Energies are on a 3×3 k-mesh. There is no vibrational energy, substrate or electrode. The learned potential PET-MAD, with an electrostatic term of ours, relaxed 738 arrangements of a face on 1 cut of the crystal, with the inside held, and then 26 whole films. It also relaxed 1 start made from the forms that like films take at another thickness or strain, in a smaller cell or in a like compound. With steps from PET-MAD, r²SCAN+rVV10 relaxed 3 structures, and this is the lowest that keeps the phase. The others ended -1.61 and -1.61 eV from it. One that only DFT keeps may have little or no barrier against leaving its phase. No larger cell was searched, and no other phase unless this film or a like one fell into it. Its cations were cut only as they can be in the face's smallest cell. Every atom was free, with no symmetry. The other functionals' values are single points on that structure and on its crystal's. By our own marks, a film keeps its phase if at most a twentieth of its middle layers' bonds break, as few are new, and as vectors they lie within 0.28 Å of the crystal's on average. A bond that moves by over 1.2 Å counts as broken.", "known_errors": ["We have no measured energy for this sort of ending.", "The crystals' ionisation energies in HSE06, one-shot or self-consistent, against 9 from photoemission on oxides and GaN: 7% off on average (our mark is 10%), and 3 are too large in size; the changes between them are 71% off (mark 50%), and 24 of 27 go the right way. This missed our marks.", "A search with twice the effort, from another seed, found a lower form, by over 0.02 J/m², in 3 of 34 films with an ending or moved ions that keep their phase. The largest gain was 0.09 J/m², or 8% of their mean surface energy.", "The records give the forms so found, but a film with no such start may have missed as much.", "With hydrogen on the faces, the levels depend on which of several nearly tied arrangements is lowest. In 33 of our first 94 watered films with several forms, those within 0.1 eV of each other differed by over 0.5 eV in the vacuum's step, and by up to 1.9 eV, or 30% of an ionisation energy.", "In PBEsol, Quantum ESPRESSO's energies for each area differ from VASP's by 1.1% on average, in 82 of our bare films.", "On average over the 22 of our bare GaN films that had both, one-shot HSE06 differs from self-consistent HSE06 by 0.2% in the energy for each area, +0.15 eV (+2.4%) in the ionisation energy and -0.00 eV (-0.1%) in the gap."], "doubts": ["Some of these results are doubtful; see the notes after them."], "thickness_at_the_crystal's_density_nm": 1.56, "r²SCAN+rVV10_phase": "Of the 48 bonds that its middle has as cut, it has broken 0, and it has made 0 new. As vectors they lie 0.07 Å from the crystal's. The coordination there is 3.9. So it keeps its phase. It is only metastable, as another film that was found lies 1.61 eV a cell (67 meV per cation) lower in r²SCAN+rVV10, at the same lattice. Of the 48 bonds that that one's middle has as cut, it has broken 6, and it has made 3 new. As vectors they lie 0.41 Å from the crystal's. The coordination there is 3.9. So it has left its phase, as it was cut. Of the compound's crystals that we calculated, each turned and strained to fit, the nearest to its middle is layered hexagonal (P6₃/mmc), with the atoms a root-mean-square 0.29 Å off, and the next is wurtzite (P6₃mc), at 0.34 Å. That is no close fit.", "energies": {"about": "The film's energy over that of its crystal and the gases, for the area of its two faces, so it's their mean. The cell takes up 1 HCl, as free molecules at 0 K.", "excess_energy_J_per_m2": {"r²SCAN+rVV10": 2.169, "r²SCAN": 1.985, "PBEsol": 1.865, "LDA": 1.949, "spread_as_percent_of_the_main_value": 14}, "the_compound's_usual_phase": "wurtzite (P6₃mc)", "the_film's_energy_over_that_phase's_crystal_and_the_gases_meV_per_cation": {"r²SCAN+rVV10": 396.4, "r²SCAN": 362.8, "PBEsol": 340.8, "LDA": 356.1}, "energy_of_the_change_from_the_bare_film_eV": {"for": "each pair of charges", "r²SCAN+rVV10": -5.863, "r²SCAN": -5.75, "PBEsol": -5.348, "LDA": -5.588, "methods_agree_on_the_sign": "yes"}}, "r²SCAN+rVV10_stress": {"about": "The film's stress beyond its crystal's, as the mean of its two faces. It's positive where a face would shrink, and x is along the cell's first axis.", "excess_stress_N_per_m": {"xx": -2.63, "yy": -2.46, "xy": 0.0}}, "r²SCAN+rVV10_polarisation": {"the_crystal's_bound_charge_by_formal_charges": "2.96 e on each face of the cell (135 μC/cm²), positive on the top", "opposite_charge_of_the_moved_ions_e": 1, "cations'_mean_shift_against_the_anions_along_x_y_and_the_normal_A": {"in_the_crystal": [0.0, 0.0, 0.64], "in_the_film's_middle": [0.0, 0.0, 0.565]}, "about_that_shift": "The film's is the crystal's, plus the mean change in each middle cation's offset from the centre of the 5 anions that are its nearest in the unstrained crystal.", "that_shift_in_the_middle_along_the_crystal's_as_percent_of_it": 88}, "levels_eV": {"the_top's_vacuum_over_the_bottom's": {"r²SCAN+rVV10": -0.91, "r²SCAN": -0.91, "PBEsol": -0.73, "LDA": -0.79}, "a_triplet's_energy_over_this_state_in_r²SCAN+rVV10": "about -0.5. "}, "r²SCAN+rVV10_structure": {"about": "Coordinations are Hoppe's effective ones, with their weighted bond lengths. An anion's charge is Bader's, with its hydrogens'. A face's anions are those down to 1.2 Å under its outer layer of cations.", "space_group_within_0.05_A": "Cm", "its_cut_leaves_two_like_faces": false, "the_crystal": {"coordination": 4.0, "bond_A": 1.949, "bader_charge_e": 1.62, "anions": ["8 N on 4 cations at 1.95 Å, -1.62 e"]}, "layers_of_cations_from_the_top": {"coordination": [3.2, 3.9, 3.9, 3.9, 3.9, 3.8], "bond_A": [1.959, 1.944, 1.941, 1.941, 1.938, 1.911], "bader_charge_e": [1.43, 1.61, 1.63, 1.63, 1.63, 1.65]}, "spacings_between_them_A": [2.572, 2.585, 2.579, 2.582, 2.595], "their_changes_from_the_crystal's_percent": [-0.9, -0.3, -0.6, -0.5, 0.0], "each_face's_anions_and_any_foreign_ones_inside": {"top": ["1 Cl on 1 cation at 2.18 Å, -0.64 e", "4 N on 4 cations at 1.96 Å, -1.58 e"], "bottom": ["3 N on 3 cations at 1.87 Å, -1.45 e", "1 NH on 3 cations at 1.95 Å, -1.06 e"]}, "cell_A": [[6.369, 0.0, 0.0], [3.185, 5.516, 0.0], [0.0, 0.0, 30.7]], "fractional_positions": {"Cl": "0.3333 0.8329 0.7726", "Ga": "0.8374 0.8246 0.7110; 0.3354 0.8286 0.7017; 0.8303 0.3367 0.6906; 0.3324 0.3367 0.6906; 0.6643 0.6719 0.6154; 0.1631 0.6719 0.6154; 0.6690 0.1615 0.6146; 0.1681 0.1633 0.6134; 0.3331 0.3341 0.5307; 0.8323 0.3341 0.5307; 0.8331 0.8333 0.5303; 0.3332 0.8330 0.5301; 0.1657 0.1682 0.4466; 0.6674 0.6662 0.4465; 0.1660 0.6662 0.4465; 0.6662 0.1672 0.4463; 0.3329 0.8338 0.3638; 0.8329 0.8338 0.3619; 0.3331 0.3335 0.3619; 0.8329 0.3335 0.3619; 0.1634 0.6644 0.2784; 0.6717 0.6644 0.2784; 0.1633 0.1729 0.2784; 0.6662 0.1671 0.2761", "N": "0.6700 0.1593 0.6819; 0.1682 0.1631 0.6807; 0.1641 0.6712 0.6803; 0.6641 0.6712 0.6803; 0.3330 0.3343 0.5969; 0.8321 0.3343 0.5969; 0.3332 0.8329 0.5953; 0.8333 0.8327 0.5953; 0.1658 0.1679 0.5123; 0.6660 0.1674 0.5121; 0.6668 0.6663 0.5119; 0.1664 0.6663 0.5119; 0.3328 0.8339 0.4287; 0.8329 0.8337 0.4278; 0.3330 0.3335 0.4278; 0.8331 0.3335 0.4278; 0.6633 0.6685 0.3445; 0.1677 0.6685 0.3445; 0.1677 0.1641 0.3444; 0.6663 0.1669 0.3442; 0.8330 0.8336 0.2648; 0.3327 0.3340 0.2648; 0.8329 0.3340 0.2648; 0.3328 0.8339 0.2606", "H": "0.3329 0.8337 0.2274"}}, "notes_on_the_results": {"doubts": ["The gap of the film is closed in r²SCAN+rVV10, so electrons may have moved between its faces or into empty states. Its k-mesh is then too coarse, so its energies and the vacuum's step are unsure, and no band edge is given.", "A triplet of the film lies 0.48 eV lower in r²SCAN+rVV10. The values are those without spin.", "By formal charges, the crystal's polarisation and any moved ions leave over 11 μC/cm² on each face. So its energy and stress include those of the field and the changed polarisation throughout it, and aren't its faces' own.", "Any faces with which it leaves its phase are passed over, so its faces needn't be those that it has at other thicknesses.", "No barrier towards the lower film was calculated, so this one may only rest on a shoulder on the way there."]}, "run_times": ["a crystal's r²SCAN+rVV10 relaxation in VASP, with steps from PET-MAD, 4 runs (2 to 4 atoms): 209 to 715 s each on 8 vCPUs (AMD EPYC).", "a search of the faces with the learned potential PET-MAD, 5 runs (12 to 50 atoms): 56 to 315 s each on 16 vCPUs (AMD EPYC, Intel Xeon).", "a film's r²SCAN+rVV10 relaxation in VASP, with steps from PET-MAD, 7 runs (50 atoms): 1,403 to 5,546 s each on 16 vCPUs (AMD EPYC, Intel Xeon).", "relaxations with the learned potential PET-MAD, 3 runs (12 to 50 atoms): 34 to 66 s each on 8 vCPUs (AMD EPYC).", "a film's single points in VASP, in r²SCAN+rVV10, r²SCAN, PBEsol and the LDA, with Bader's charges by critic2 (50 atoms): 5,938 s on 16 vCPUs (Intel Xeon).", "a film's r²SCAN+rVV10 single point in VASP, as a triplet (50 atoms): 3,185 s on 16 vCPUs (AMD EPYC).", "a crystal's single points in VASP, in r²SCAN+rVV10, r²SCAN, PBEsol and the LDA, with Bader's charges by critic2 (16 atoms): 402 s on 16 vCPUs (AMD EPYC).", "a crystal's single points in VASP, in r²SCAN+rVV10, r²SCAN, PBEsol and the LDA, with Bader's charges by critic2, 2 runs (4 atoms): 160 to 286 s each on 8 vCPUs (AMD EPYC).", "a film's r²SCAN+rVV10 relaxation in VASP, with steps from PET-MAD, 3 runs (12 atoms): 466 to 2,249 s each on 8 vCPUs (AMD EPYC, Intel Xeon).", "a film's single points in VASP, in r²SCAN+rVV10, r²SCAN, PBEsol and the LDA, with Bader's charges by critic2 (12 atoms): 1,601 s on 8 vCPUs (AMD EPYC).", "a film's r²SCAN+rVV10 single point in VASP, as a triplet (12 atoms): 935 s on 8 vCPUs (AMD EPYC).", "a molecule's r²SCAN+rVV10 relaxation in VASP, and its single points in the other functionals (2 atoms): 239 s on 16 vCPUs (AMD EPYC).", "a crystal's r²SCAN+rVV10 relaxation in VASP, with steps from PET-MAD (8 atoms): 533 s on 16 vCPUs (AMD EPYC).", "a crystal's one-shot HSE06 single point in VASP, after one in r²SCAN+rVV10 (4 atoms): 320 s on 8 vCPUs (AMD EPYC).", "a crystal's one-shot HSE06 single point in VASP, after one in r²SCAN+rVV10 (16 atoms): 633 s on 16 vCPUs (AMD EPYC)."]}